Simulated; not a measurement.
{"material": "amorphous SiO₂/largely crystalline HfO₂ with an oxide layer of 50% Cs and 50% Tl", "family": "dipole layers between amorphous silica and largely crystalline hafnia", "design": {"dopant": "Tl", "codopant": "Cs", "share": 50}, "added_cations_1e14_per_cm2": {"Cs": 3.63, "Tl": 3.63}, "method": "Learned potentials made this structure. NEP89 quenched the two films, and PET-MAD relaxed them, and then, with every mass set to 25 u, melted the middle of the stack at 5000 K, held it at 3200 K for 4.5 ps, cooled it to 1400 K in 9 ps and then to 100 K, and relaxed it. r²SCAN at 500 eV (PAW, Γ point, dipole correction) then relaxed it for up to 12 steps, towards 0.12 eV/Å. Atoms tagged 0 stayed where the potentials put them, and those tagged 2 moved as one body. The undoped stacks' and crystalline oxides' values were calculated beforehand in the DFT code, with the same PAW files. A threshold shift is the vacuum step of a blank, which is the same stack with a layer of HfO₂, less this stack's.", "check_against_measurements": "This method missed its check: for six elements, differences between mean shifts were 0.32 V off, where 0.25 was allowed and predicting no change gives 0.44. That supports a large change's direction, and not its size. The other quantities are unchecked. No measured shift was compared for Cs. No measured shift was compared for Tl.", "limits": "There is no silicon channel, gate metal or fixed charge, and the layer was put at the interface by hand. The potentials have no explicit long-range electrostatics. PET-MAD's energies favour large dipoles more than r²SCAN's do, so it probably exaggerates differences between layers. The slab's free faces can set its gap. The melt's height is fixed by an assumed volume for each oxide, which the added thickness mostly repeats.", "note": "This is one small glass. Its step scatters from glass to glass by 0.6 to 1.2 V, depending on the layer, so only the mean of many is a prediction. A state's shares are as the DFT code divides it among the atoms, and another division would give other shares.", "zero_of_the_shifts": "The blank only adds HfO₂ to HfO₂, which should shift nothing, yet its vacuum step lies 0.26 ± 0.05 V from that of the stack with no layer, for an unknown cause. So the zero of these shifts is unsure by about that much, and those from the blank were mostly more negative than the measured ones.", "threshold_shift_of_all_cells_V": {"mean": -1.722, "standard_error": 0.103, "cells": 122, "mean_from_the_stack_with_no_layer": -1.457}, "r2SCAN": {"vacuum_step_hafnia_less_silica_eV": -0.116, "slab_gap_eV": 3.448, "highest_filled_state_shares": {"O": 0.7, "Si": 0.01, "Hf": 0.03, "Cs": 0.01, "Tl": 0.24}, "lowest_empty_state_shares": {"O": 0.33, "Si": 0.02, "Hf": 0.04, "Cs": 0.16, "Tl": 0.46}, "threshold_shift_V": -1.378, "largest_force_left_eV_per_angstrom": 0.094, "dopants": {"Cs": {"effective_coordination_number": 3.92, "oxygen_bond_angstrom": 2.986, "share_of_its_oxygens_on_Si": 0.62, "share_of_its_oxygens_on_Hf": 0.5}, "Tl": {"effective_coordination_number": 2.84, "oxygen_bond_angstrom": 2.571, "share_of_its_oxygens_on_Si": 0.67, "share_of_its_oxygens_on_Hf": 0.42}}, "Si_O_Si_bridges": 44, "oxygens_on_one_Si": 8, "O_O_bonds": 0}, "HSE06_on_that_structure": {"vacuum_step_hafnia_less_silica_eV": -0.156, "slab_gap_eV": 4.101}, "structure_from_the_learned_potentials": {"cell_angstrom": [10.5, 10.5, 30.0], "elements": "O Si Si O O Si Si O O Si O O Si O O O O O Si O O O O O O O O O Si O O Si O O O Si Si O O O Si O O O Si O O Si O O Si Si Si O Si O O O O Si O O Si Si Si O Si Si O O O O Hf Hf O Hf Hf O O O Hf Hf O O O O O O O O O O Hf O O O Hf Hf Hf O O O O O O Hf O Hf O O O O O O O O O Hf Hf Hf O O O Hf O O O Hf O O Hf Hf Hf O O Hf O O Hf O O Hf O Hf Cs Tl O Tl O O O Cs Cs Cs Tl Tl", "tags": "100010111110100100110000101010101110111100001000010111000110101000100110121112112212122212122221121221112221121211222221211111121211212222111122111111111111", "positions_angstrom": [[10.152, 0.059, 10.024], [2.773, 7.508, 6.202], [5.548, 6.995, 7.006], [3.584, 1.217, 7.947], [2.41, 2.009, 10.128], [3.217, 6.475, 8.712], [10.389, 5.054, 10.717], [2.199, 2.215, 12.748], [4.143, 10.476, 10.251], [4.684, 9.98, 11.719], [7.694, 2.664, 9.222], [2.497, 7.604, 7.802], [2.166, 0.621, 13.32], [8.548, 8.969, 6.044], [0.393, 4.509, 6.781], [2.165, 7.76, 12.519], [6.854, 7.806, 7.518], [10.115, 5.268, 9.144], [3.8, 1.393, 9.544], [5.133, 8.45, 11.724], [9.142, 8.653, 8.614], [6.147, 5.694, 6.245], [2.276, 0.732, 5.815], [8.913, 0.657, 7.581], [10.499, 2.083, 11.397], [10.33, 0.14, 5.437], [0.886, 10.423, 12.507], [8.212, 4.478, 7.488], [10.205, 0.506, 11.576], [4.796, 1.503, 5.665], [9.091, 4.461, 11.418], [2.027, 4.667, 6.734], [2.831, 6.673, 10.263], [8.738, 0.242, 12.233], [5.034, 2.365, 9.991], [0.05, 9.358, 9.035], [6.209, 3.354, 9.484], [3.561, 10.42, 12.816], [6.027, 0.311, 12.215], [4.444, 1.827, 18.934], [6.69, 4.342, 6.945], [7.545, 0.778, 5.321], [4.416, 7.71, 6.05], [2.776, 3.269, 6.325], [7.38, 0.906, 11.588], [5.593, 3.934, 8.087], [2.401, 5.958, 5.767], [9.656, 5.201, 7.596], [9.346, 6.672, 6.985], [7.144, 5.012, 13.085], [8.824, 0.057, 6.049], [1.521, 2.633, 11.322], [1.582, 7.441, 11.095], [1.014, 8.482, 9.982], [1.202, 10.078, 6.142], [2.55, 5.073, 8.223], [4.798, 6.534, 8.366], [0.251, 6.489, 11.348], [1.257, 4.208, 11.081], [6.364, 1.635, 6.078], [6.543, 4.509, 10.565], [6.475, 1.238, 7.66], [7.546, 4.13, 11.861], [3.366, 1.736, 6.432], [7.773, 1.135, 8.644], [0.888, 9.844, 7.733], [8.191, 1.566, 17.17], [8.456, 7.984, 7.31], [6.737, 3.186, 5.833], [9.561, 0.612, 17.227], [7.445, 0.334, 10.019], [1.851, 8.677, 5.549], [4.581, 8.429, 20.501], [4.588, 2.201, 24.253], [4.54, 9.845, 18.993], [2.779, 5.865, 19.015], [1.11, 3.241, 20.527], [2.837, 1.053, 24.677], [8.083, 9.946, 19.182], [9.827, 7.323, 20.855], [2.835, 10.119, 23.15], [6.341, 10.117, 23.148], [2.82, 7.356, 20.605], [4.588, 3.454, 22.672], [1.192, 1.826, 18.954], [6.34, 8.744, 24.618], [9.838, 8.743, 24.63], [8.099, 8.706, 22.667], [8.459, 2.743, 16.158], [2.836, 6.305, 24.679], [8.07, 7.097, 18.97], [4.588, 0.73, 22.863], [9.836, 4.864, 23.154], [8.088, 5.982, 22.859], [6.339, 1.052, 24.676], [9.844, 2.092, 20.724], [6.259, 0.583, 19.226], [4.588, 7.452, 24.25], [4.575, 3.234, 20.51], [1.08, 8.706, 22.667], [8.09, 3.456, 22.67], [9.89, 9.836, 20.99], [6.341, 4.596, 21.034], [6.277, 9.844, 20.967], [1.087, 0.733, 22.861], [2.834, 4.865, 23.157], [4.586, 5.979, 22.864], [1.092, 8.424, 20.512], [1.146, 9.836, 19.027], [6.339, 3.494, 24.625], [2.847, 9.842, 21.03], [8.09, 0.733, 22.858], [6.346, 7.326, 20.887], [9.808, 4.607, 21.039], [1.087, 3.455, 22.674], [2.834, 8.745, 24.618], [6.338, 6.304, 24.677], [8.09, 2.2, 24.252], [6.338, 4.866, 23.154], [9.915, 0.586, 19.324], [4.589, 8.704, 22.667], [6.362, 2.089, 20.613], [2.863, 4.59, 20.855], [6.35, 5.912, 19.47], [8.082, 4.642, 19.061], [8.208, 1.974, 18.819], [2.832, 5.527, 17.105], [8.089, 7.452, 24.25], [4.707, 7.043, 18.942], [9.834, 3.492, 24.628], [8.075, 8.501, 20.555], [8.103, 3.233, 20.518], [1.084, 7.453, 24.251], [2.837, 2.064, 20.896], [9.835, 6.3, 24.679], [9.838, 10.114, 23.152], [9.838, 1.049, 24.679], [1.085, 5.98, 22.863], [9.81, 5.894, 19.454], [4.766, 4.525, 18.962], [0.944, 7.083, 18.881], [2.834, 0.64, 19.486], [2.838, 3.494, 24.629], [1.087, 2.199, 24.256], [0.626, 8.816, 16.202], [0.541, 2.43, 16.274], [6.743, 0.806, 17.191], [4.27, 6.483, 12.626], [7.418, 2.482, 11.921], [0.936, 4.588, 19.052], [2.031, 0.539, 14.887], [7.132, 5.14, 15.796], [1.367, 5.336, 14.231], [4.813, 9.994, 15.576], [7.354, 7.524, 11.177], [3.925, 3.528, 16.739]]}, "structure_after_r2SCAN": {"cell_angstrom": [10.5, 10.5, 30.0], "elements": "O Si Si O O Si Si O O Si O O Si O O O O O Si O O O O O O O O O Si O O Si O O O Si Si O O O Si O O O Si O O Si O O Si Si Si O Si O O O O Si O O Si Si Si O Si Si O O O O Hf Hf O Hf Hf O O O Hf Hf O O O O O O O O O O Hf O O O Hf Hf Hf O O O O O O Hf O Hf O O O O O O O O O Hf Hf Hf O O O Hf O O O Hf O O Hf Hf Hf O O Hf O O Hf O O Hf O Hf Cs Tl O Tl O O O Cs Cs Cs Tl Tl", "tags": "100010111110100100110000101010101110111100001000010111000110101000100110121112112212122212122221121221112221121211222221211111121211212222111122111111111111", "positions_angstrom": [[10.149, 0.055, 10.022], [2.773, 7.508, 6.202], [5.548, 6.995, 7.006], [3.584, 1.217, 7.947], [2.426, 2.018, 10.127], [3.217, 6.475, 8.712], [10.404, 5.042, 10.708], [2.194, 2.21, 12.749], [4.137, 10.456, 10.251], [4.661, 9.964, 11.736], [7.706, 2.667, 9.201], [2.497, 7.604, 7.802], [2.154, 0.625, 13.32], [8.548, 8.969, 6.044], [0.393, 4.509, 6.781], [2.109, 7.776, 12.516], [6.854, 7.806, 7.518], [10.115, 5.268, 9.144], [3.805, 1.379, 9.55], [5.052, 8.417, 11.785], [9.142, 8.653, 8.614], [6.147, 5.694, 6.245], [2.276, 0.732, 5.815], [8.913, 0.657, 7.581], [10.506, 2.093, 11.366], [10.33, 0.14, 5.437], [0.876, 10.43, 12.484], [8.212, 4.478, 7.488], [10.196, 0.525, 11.566], [4.796, 1.503, 5.665], [9.117, 4.418, 11.399], [2.027, 4.667, 6.734], [2.824, 6.67, 10.264], [8.735, 0.28, 12.242], [5.05, 2.344, 9.984], [0.05, 9.358, 9.035], [6.214, 3.338, 9.472], [3.539, 10.422, 12.819], [6.019, 0.287, 12.182], [3.932, 1.832, 18.366], [6.69, 4.342, 6.945], [7.545, 0.778, 5.321], [4.416, 7.71, 6.05], [2.776, 3.269, 6.325], [7.366, 0.919, 11.598], [5.593, 3.934, 8.087], [2.401, 5.958, 5.767], [9.656, 5.201, 7.596], [9.346, 6.672, 6.985], [7.183, 5.156, 12.955], [8.824, 0.057, 6.049], [1.533, 2.635, 11.323], [1.567, 7.439, 11.079], [1.016, 8.473, 9.963], [1.202, 10.078, 6.142], [2.55, 5.073, 8.223], [4.798, 6.534, 8.366], [0.234, 6.492, 11.319], [1.276, 4.213, 11.074], [6.364, 1.635, 6.078], [6.555, 4.512, 10.525], [6.475, 1.238, 7.66], [7.557, 4.146, 11.814], [3.366, 1.736, 6.432], [7.773, 1.135, 8.644], [0.888, 9.844, 7.733], [7.639, 1.496, 16.584], [8.456, 7.984, 7.31], [6.737, 3.186, 5.833], [9.027, 0.568, 16.658], [7.449, 0.354, 10.023], [1.851, 8.677, 5.549], [4.065, 8.426, 19.932], [4.069, 2.164, 23.676], [4.014, 9.841, 18.429], [2.272, 5.855, 18.462], [0.586, 3.224, 19.947], [2.318, 1.016, 24.1], [7.565, 9.932, 18.628], [9.308, 7.296, 20.292], [2.316, 10.082, 22.573], [5.821, 10.08, 22.571], [2.309, 7.335, 20.004], [4.068, 3.417, 22.094], [0.66, 1.825, 18.363], [5.82, 8.708, 24.041], [9.319, 8.707, 24.052], [7.579, 8.669, 22.089], [7.903, 2.673, 15.57], [2.316, 6.269, 24.101], [7.548, 7.088, 18.401], [4.068, 0.693, 22.285], [9.316, 4.827, 22.577], [7.568, 5.945, 22.281], [5.819, 1.016, 24.099], [9.311, 2.064, 20.139], [5.737, 0.581, 18.662], [4.068, 7.415, 23.673], [4.052, 3.215, 19.947], [0.56, 8.669, 22.089], [7.571, 3.419, 22.092], [9.373, 9.805, 20.409], [5.818, 4.566, 20.46], [5.754, 9.821, 20.384], [0.567, 0.696, 22.284], [2.315, 4.828, 22.579], [4.067, 5.942, 22.286], [0.571, 8.411, 19.932], [0.619, 9.828, 18.451], [5.82, 3.457, 24.047], [2.323, 9.818, 20.442], [7.57, 0.696, 22.281], [5.828, 7.304, 20.34], [9.306, 4.575, 20.453], [0.567, 3.418, 22.097], [2.314, 8.708, 24.041], [5.818, 6.267, 24.1], [7.57, 2.163, 23.675], [5.818, 4.829, 22.576], [9.388, 0.561, 18.76], [4.069, 8.668, 22.089], [5.85, 2.071, 20.047], [2.334, 4.561, 20.29], [5.829, 5.91, 18.93], [7.565, 4.627, 18.495], [7.658, 1.952, 18.222], [2.379, 5.613, 16.544], [7.57, 7.415, 23.672], [4.227, 7.07, 18.358], [9.314, 3.455, 24.051], [7.559, 8.48, 19.986], [7.581, 3.209, 19.942], [0.565, 7.416, 23.674], [2.308, 2.038, 20.312], [9.315, 6.263, 24.102], [9.318, 10.077, 22.575], [9.318, 1.012, 24.102], [0.566, 5.944, 22.286], [9.296, 5.886, 18.892], [4.226, 4.539, 18.416], [0.41, 7.081, 18.303], [2.31, 0.63, 18.898], [2.318, 3.458, 24.052], [0.567, 2.162, 23.679], [0.095, 8.878, 15.652], [0.04, 2.356, 15.801], [6.208, 0.709, 16.617], [4.112, 6.441, 12.704], [7.383, 2.506, 11.924], [0.439, 4.58, 18.463], [1.952, 0.494, 14.874], [6.591, 5.031, 15.581], [0.796, 5.462, 14.174], [4.375, 9.12, 15.561], [7.225, 7.411, 11.198], [3.43, 3.446, 16.192]]}, "run_times": ["melt and quench of 2 cells with the learned potential PET-MAD, 64 runs (156 atoms): 1,880 to 4,487 s each on 4 vCPUs (AMD EPYC, Intel Xeon).", "r²SCAN relaxation, 124 runs (156 atoms): 123 to 1,184 s each on 16 vCPUs (AMD EPYC, Intel Xeon).", "HSE06 single point, 4 runs (156 atoms): 455 to 1,571 s each on 16 vCPUs (AMD EPYC, Intel Xeon)."]}